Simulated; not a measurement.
{"formula": "TlYSeS", "space_group": "P6_3mc", "property": "spin–orbit splittings at the band edges", "method": {"name": "r²SCAN with spin–orbit coupling", "program": "dft", "known_error": "In our tests on 11 semiconductors with no atom heavier than tellurium, r²SCAN's split-off energies were typically 5% under the measured ones (in Carrier and Wei, arXiv:cond-mat/0403409), while its gaps are usually too narrow, and its spin splittings have had only one test against measurement (Sakano et al., arXiv:1205.3005)."}, "notes": ["The bands, and so the gap, were made self-consistent with spin–orbit coupling, with no atom moved.", "The remaining notes are on the crystal's structure and ground state.", "The gap in r²SCAN+rVV10 is typically 20 to 30% too narrow, by our tests.", "With spin–orbit coupling a gap in r²SCAN+rVV10 is usually too narrow, so it needn't be nearer the real one than the gap without."], "structure": {"cell": {"a": 4.057, "c": 15.222}, "sites": [["Tl", "2b", "1/3", "2/3", 0], ["Y", "2a", 0, 0, 0.2448], ["Se", "2b", "1/3", "2/3", 0.3537], ["S", "2b", "1/3", "2/3", 0.651]], "relaxed_in": "r²SCAN+rVV10", "starting_structure": "a calculated one from the Open Quantum Materials Database"}, "values": {"r²SCAN_gap_without_the_coupling_eV": 1.62, "r²SCAN_gap_with_the_coupling_eV": 1.39, "valence_top_at": "Γ", "conduction_bottom_at": "K", "valence_spin_splitting_meV": 0, "valence_spin_splitting_coefficient_α_eV_Å": 0.08, "conduction_spin_splitting_meV": 0}, "ground_state": {"method": "r²SCAN+rVV10", "program": "dft", "energy_above_hull_meV_per_atom": 5, "magnetic_order": "none"}, "notes_on_the_results": {"notes": ["Without the coupling, neither edge is a threefold level that lies clear of the other bands, so no split-off energy is given.", "Spins at the valence edge: the band's two branches lie within 1 meV of each other. Near Γ they part by 2αk, with a linear coefficient α of 0.08 eV Å across [0 0 1] and next to nothing along it. The spins circle round the point at right angles to k, in Rashba's pattern. Their component along any one axis makes up at most 50% of their squared length, with each direction of k weighted by its splitting squared. Rashba's pattern makes up 100% of the spins' squared length, with the same weights.", "Spins at the conduction edge: the band's two branches lie within 1 meV of each other. The edge is a valley away from the k-points at which time reversal makes them meet, so it has no linear coefficient. Of such points the band comes nearest to the edge at M, 167 meV higher, near which its branches part by 2αk, with α of 0.05 eV Å along [2 1 0] and next to nothing across it."]}, "run_times": {"this_property": ["r²SCAN single point, 2 runs (8 atoms): 14 s (72 k-points) and 17 s (243 k-points) on 4 vCPUs (Intel Xeon).", "r²SCAN single point with band energies, 2 runs (8 atoms, 72 k-points): 6 s (bands at 11 k-points) and 26 s (bands at 47 k-points) on 4 vCPUs.", "r²SCAN+SOC single point with band energies (8 atoms, 72 k-points, with a search for the band edges over many further k-points): 39 s on 16 vCPUs (Intel Xeon).", "Together these used 15 vCPU-minutes."]}}